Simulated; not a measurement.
{"formula": "SrAg3Ga2", "space_group": "C2/m", "property": "optical response and colour of a metal", "method": {"name": "r²SCAN", "program": "dft", "known_error": "In our tests on 21 metals, its reflectance near 633 nm missed the measured one by 4 percentage points in the median, but by 19 to 28 in copper, TiN and AuAl₂, and in an earlier test by 38 in VN."}, "notes": ["The spectrum is that of independent particles, without local fields or spin–orbit coupling. The free electrons' damping isn't calculated, but taken as 0.1 eV. The transitions between bands are smeared by 0.1 eV, and their lifetimes, which would smooth peaks and dips, are left out.", "A reflectance is a flat surface's at normal incidence, and the colour is that of its mirror reflection in daylight. They and ε are means over polarisations. The film is free-standing and has that mean ε, and the sunlight is AM1.5G. The sphere is far smaller than the wavelength, and a value for a range is a mean over photon energy.", "r²SCAN puts the filled d bands of Ag too high, so any transitions from them begin too low, in a true metal by some tenths of an eV.", "The lowest plasmon is taken as the first energy at which ε₁ rises through zero with an ε₂ under 2, or under 5 if that zero is sharp. The strongest peak of energy loss can lie far higher. Over 8 eV ε₁ often grazes zero, so the plasmon can be many eV wide, and another zero could have counted. Its energy hasn't been tested against measurement."], "structure": {"cell": {"a": 16.536, "b": 4.379, "c": 7.873, "beta": 115.69}, "sites": [["Sr", "4i", 0.1524, 0, 0.0707], ["Ag", "4i", 0.0343, 0, 0.3628], ["Ag", "4i", 0.3175, 0, 0.5599], ["Ag", "4i", 0.4062, 0, 0.3255], ["Ga", "4i", 0.1893, 0, 0.6735], ["Ga", "4i", 0.4826, 0, 0.8308]], "relaxed_in": "r²SCAN", "starting_structure": "a calculated one from the Alexandria database"}, "values": {"unscreened_plasma_energy_of_free_electrons_eV": 4.51, "least_unscreened_plasma_energy_over_polarisations_eV": 3.87, "polarisation_of_plasmon_and_onset": "in the direction in which the crystal conducts best", "lowest_plasmon_eV": 8.48, "interband_onset_eV": null, "reflectance_percent": {"450 nm": 60, "550 nm": 74, "633 nm": 77, "650 nm": 77}, "permittivity_at_633_nm": {"ε1": -15, "ε2": 11}, "interband_ε2": {"0.5 eV": 80, "0.75 eV": 53, "1 eV": 50, "1.25 eV": 34, "1.5 eV": 20, "2 eV": 10, "3 eV": 4.6, "5 eV": 5.4}, "plasmonic_quality_−ε1/ε2_at_633_nm": 1.4, "colour_CIELAB": {"L*": 89, "a*": -1, "b*": 11, "C*": 11}, "sunlight_absorbed_by_an_opaque_piece_percent": 27, "daylight_through_a_10_nm_film_percent": 39, "width_of_hyperbolic_range_eV": 0.0, "absorption_of_a_small_sphere_in_water_um2_per_um3": {"400 to 700 nm": 33, "700 to 1350 nm": 3.4}, "mean_interband_ε2_from_800_to_2500_nm": 45}, "ground_state": {"method": "r²SCAN", "program": "dft", "energy_above_hull_meV_per_atom": 61, "magnetic_order": "none"}, "notes_on_the_results": {"notes": ["The free electrons' plasma energy is 4.51 eV (5.2 along b, 4.4 at 20° from a and 3.9 at 45° from c). The plasmon is given for light polarised in the direction in which the crystal conducts best. That polarisation's ε₁ first rises through zero at 3.65 eV, but with an ε₂ of 5.0 that is too damped to count as a plasmon. With such a loss a zero counts only if its width is under a fifth of its energy, and this one's width is 1.92 eV. The lowest zero that is sharp, or has little loss, is the plasmon at 8.48 eV.", "For light polarised in the direction in which the crystal conducts best, the ε₂ of the transitions between bands is already over 1 at 0.3 eV, the lowest energy that is looked at, so no onset is given. A clear window, in which it stays under 1 just above the plasmon, is looked for only where the plasmon lies under 5 eV.", "At 633 nm, by axis, ε is −18 + 8.8i at 30° from a, −16 + 8.9i along b and −12 + 16i at 56° from c. Depending on the polarisation, the reflectance runs from 69 to 82%, a contrast of 13 points.", "The absorption of a small sphere of it in water has no strong, clear peak between 0.5 and 5 eV, but rises to 84 μm² per μm³ by 5 eV. The sphere's plasmon needs ε₁ near −3.5 and a small ε₂.", "From 4.51 eV to 5.03 eV, ε₁ is negative for one polarisation and positive for another, and that is the widest of several such stretches. But to count as hyperbolic it has to be larger in size than ε₂ in both, and no such range is 0.05 eV wide. Within that stretch it comes nearest at 4.80 eV, where ε is −1.5 + 5.1i at 24° from c and 0.39 + 5.3i at 50° from a."]}, "run_times": {"this_property": ["r²SCAN single point with independent-particle optics (12 atoms, 240 k-points, 60-point k-mesh for the optics, 178 bands, k·p interpolation between the k-points): 40 s on 16 vCPUs (Intel Xeon)."]}}